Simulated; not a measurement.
{"material": "amorphous Si₆₄B₃₆ at 2.259 g/cm³", "family": "covalent amorphous films", "design": {"base": "Si", "second": "B", "second_percent": 36, "third": null, "third_percent": 0, "fourth": null, "fourth_percent": 0, "packing": 96}, "nominal_atomic_percent": {"B": 36.0, "Si": 64.0}, "method": "Learned potentials (NEPs) cooled 6 melts of about 100 atoms (starting temperature 2300 to 2500 K) at 5 to 5.6 K/ps, at the design's density. Of several coolings of each, the amorphous one of lowest energy was annealed by the learned potential PET-MAD. The amorphous ones were 6 from NEP89. r²SCAN+rVV10 then relaxed each glass's atoms at 0 K. Springs hindered gas molecules from forming while it was hot, and where there is Si they also hinder any O from bonding to C or H. The density is an input. So fast a quench leaves far more dangling bonds than a real film has, and the composition may really crystallise or unmix. VASP then calculated the cells in r²SCAN+rVV10 at one k-point, without spin. A cell counts as relaxed if no force is over 0.15 eV/Å. A learned potential proposes how the ions follow a strain or a field, and directions in which it slides are pinned. That can leave one cell's modulus a fifth too high. The moduli are Voigt's averages, an upper bound. Neighbours are counted within 0.4 Å of the sum of their covalent radii but not across four-membered rings, and their means are over the atoms other than hydrogen. The mean bond length averages each kind of bond's median, and leaves out bonds to hydrogen. The formation energy is from the elements' crystals and molecules, whose runs had their own cutoff and k-meshes, with no correction. The electrons' responses are plain r²SCAN's. The spectrum is of independent electrons on a finer mesh, with the empty bands raised by HSE06's shift. The index is at 633 nm, from ε∞ in a finite field, with that spectrum's dispersion. A defect's absorption can pull a cell's index below √ε∞.", "check_against_measurements": {"summary": "Against measurements on deposited films, at their measured densities, this method's mean error, and its root-mean-square error in a change, were: Young's modulus 15% high and 31% (9 cases, and 4 with no value); index 31% high and 76% (10 cases, and 7 with no value); dielectric constant κ 4% low and 23% (13 cases, and 1 with no value). Over amorphous materials of all sorts, they were 1% high and 2% for 50 bond lengths, and 1% high and 13% for 53 coordination numbers. The index did no better than predicting no change. No formation energy or thermal conductivity was compared.", "properties": {"Young's modulus": {"bar": "missed, with an error in a change of 31%, against a bar of 22% and 143% for predicting no change", "least_change_taken_as_resolved": "37%"}, "dielectric constant κ": {"bar": "missed, with an error in a change of 23%, against a bar of 15% and 40% for predicting no change", "least_change_taken_as_resolved": "27%"}, "mean bond length": {"bar": "missed, with an error in a change of 2.7% among films, against a bar of 2% and 22% for predicting no change", "least_change_taken_as_resolved": "4%"}, "mean coordination number": {"bar": "missed, with an error in a change of 13% (15% among films), against a bar of 10% and 69% for predicting no change", "least_change_taken_as_resolved": "17%"}}, "failed": {"refractive index": "an error in a change of 76%, against a bar of 3.5% and 18% for predicting no change"}}, "density_g_per_cm3": {"mean": 2.259, "standard_error": 0.0, "cells": 6}, "youngs_modulus_gpa": {"mean": 128.745, "standard_error": 3.743, "cells": 6}, "mean_coordination": {"mean": 4.553, "standard_error": 0.036, "cells": 6}, "mean_bond_length_angstrom": {"mean": 2.132, "standard_error": 0.007, "cells": 6}, "formation_energy_ev_per_atom": {"mean": 0.316, "standard_error": 0.008, "cells": 6}, "pressure_gpa": {"mean": -3.169, "standard_error": 0.513, "cells": 6}, "reuss_lower_bound_on_youngs_modulus_gpa": 124.689, "neighbours": {"B": {"B": {"number": 3.222, "median_distance_angstrom": 1.79}, "Si": {"number": 2.065, "median_distance_angstrom": 2.072}}, "Si": {"B": {"number": 1.161, "median_distance_angstrom": 2.072}, "Si": {"number": 2.979, "median_distance_angstrom": 2.388}}}, "notes_on_the_results": {"remarks": ["Cell 1 gave no response to a field. Its gap in r²SCAN is under 0.25 eV, which is too narrow for a finite field.", "Cell 2 gave no response to a field. Its gap in r²SCAN is under 0.25 eV, which is too narrow for a finite field.", "Cell 3 gave no response to a field. Its gap in r²SCAN is under 0.25 eV, which is too narrow for a finite field.", "Cell 4 gave no response to a field. Its ε∞ was very uneven or far too large, as a level in the gap can make it, and is left out.", "HSE06's highest filled and lowest empty levels at Γ, which may be a defect's, lie 0.49, 0.39, 0.25, 0.39 eV apart in the cells. It puts the six levels on each side of the gap 0.33 eV further apart, on average, than r²SCAN does."]}, "run_times": ["melt and quenches on learned NEPs in LAMMPS, and an anneal on PET-MAD-S 1.6, 6 runs (100 atoms): 4,088 to 5,105 s each on 4 vCPUs (AMD EPYC).", "r²SCAN+rVV10 relaxation in VASP, 6 runs (100 atoms): 265 to 1,264 s each on 16 vCPUs (AMD EPYC, Intel Xeon).", "r²SCAN response to a field in VASP, with no result, 3 runs: 46 to 65 s each on 16 vCPUs (AMD EPYC).", "r²SCAN+rVV10 elastic constants in VASP, 6 runs (100 atoms): 498 to 1,369 s each on 16 vCPUs (AMD EPYC, Intel Xeon).", "HSE06 levels in VASP, 4 runs (100 atoms): 48 to 76 s each on 16 vCPUs (AMD EPYC, Intel Xeon).", "r²SCAN optical spectrum in VASP, 4 runs (100 atoms): 293 to 572 s each on 16 vCPUs (AMD EPYC).", "r²SCAN response to a field in VASP (100 atoms): 941 s on 16 vCPUs (Intel Xeon).", "r²SCAN+rVV10 force constants in VASP (100 atoms): 404 s on 16 vCPUs (Intel Xeon)."]}